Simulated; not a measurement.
{"formula": "Nb3SeIBr3Cl3", "space_group": "P3m1", "property": "relaxed structure and formation energy", "method": {"name": "r²SCAN+rVV10", "program": "dft", "known_error": "On layered crystals in our tests, it missed measured formation enthalpies by 0.08 eV per atom and volumes by 1.9% on average. Its competing phases and elements may have used any of our builds. Put on one zero, their energies agreed within 0.13 meV per atom in nine of ten, but about one magnetic run in fifty ended in another state."}, "notes": ["A learned potential took the relaxation's first steps, and DFT finished it. No distortion of lower symmetry was looked for, except any that an order of spins or orbitals brings, so the crystal may be unstable against one.", "The values with spin–orbit coupling rest on a further run, with no atom moved. All the others leave it out.", "The hull is built from a list of measured and predicted phases of these elements, in the same method. Most of those were relaxed by a learned potential and then loosely by DFT, which in a few left the potential's cell as it was.", "In our tests the cohesive energies of 22 transition metals missed by 0.4 eV per atom on average, and a compound carries its elements' errors in proportion.", "Our list of phases has no other structure of this formula, so none was compared."], "caution": "Some of these results are doubtful; see the notes after them.", "structure": {"cell": {"a": 7.133, "c": 6.388}, "sites": [["Nb", "3d", 0.1338, 0.8662, 0], ["Se", "1a", 0, 0, 0.2986], ["I", "1b", "1/3", "2/3", 0.739], ["Br", "3d", 0.502, 0.498, 0.22], ["Cl", "3d", 0.8375, 0.1625, 0.7574]], "relaxed_in": "r²SCAN+rVV10", "before_relaxation": {"source": "a calculated one from the Open Quantum Materials Database", "space_group": "P3m1", "cell": {"a": 7.219, "c": 6.838}, "sites": [["Nb", "3d", 0.1337, 0.8663, 0], ["Se", "1a", 0, 0, 0.2807], ["I", "1b", "1/3", "2/3", 0.7572], ["Br", "3d", 0.5009, 0.4991, 0.2044], ["Cl", "3d", 0.8404, 0.1596, 0.7702]]}}, "values": {"formation_energy_eV_per_atom": -1.303, "energy_above_hull_meV_per_atom": 0, "cohesive_energy_eV_per_atom": 4.29, "band_gap_eV": 0.96, "gap_is_direct": true, "least_direct_gap_eV": 0.96, "density_g_per_cm3": 4.9, "volume_Å3_per_atom": 25.59, "magnetic_order": "none", "formation_energy_with_spin_orbit_eV_per_atom": -1.299, "band_gap_with_spin_orbit_eV": 0.96, "least_direct_gap_with_spin_orbit_eV": 0.96, "dimensions_of_bonding": 2, "is_polar": true, "nearest_neighbours_Å": {"Nb–Cl": 2.42, "Nb–Se": 2.52, "Nb–Br": 2.69, "Nb–I": 2.98}, "neighbours": {"Nb": "2 Cl at 2.42 Å, 1 Se at 2.52 Å, 2 Br at 2.69 Å, 2 Nb at 2.86 Å and 1 I at 2.98 Å [NbCl₂SeBr₂I octahedron, angles 82 to 108°]", "Se": "3 Nb at 2.52 Å", "I": "3 Nb at 2.98 Å", "Br": "2 Nb at 2.69 Å (105° apart)", "Cl": "2 Nb at 2.42 Å (73° apart)"}, "lowest_mixture_of_other_formulas": [{"formula": "Nb3SeBr7", "space_group": "P3m1", "share_of_atoms": 0.429, "formation_energy_eV_per_atom": -1.156, "structure_is_by_analogy": true}, {"formula": "Nb3SeCl7", "space_group": "P-3m1", "share_of_atoms": 0.429, "formation_energy_eV_per_atom": -1.62, "structure_is_by_analogy": true}, {"formula": "Nb3SeI7", "space_group": "P3m1", "share_of_atoms": 0.143, "formation_energy_eV_per_atom": -0.741, "structure_is_by_analogy": true}], "energy_above_that_mixture_meV_per_atom": -8}, "notes_on_the_results": {"notes": ["Through its 1 Se, 1 I, 2 Br and 2 Cl, Nb shares edges with 4 Nb.", "The strongest bonds, judged by their lengths, form layers, and the shortest contact between those is Se–Cl at 3.55 Å.", "The formation energy is relative to bcc Nb, trigonal Se, solid I₂, solid Br₂ and Cl₂ molecules.", "No lower state came from starting with parallel or opposed spins.", "The band gap is direct, at M.", "At its size, the gap in r²SCAN+rVV10 is typically 20 to 40% too narrow, by our tests, and can be under half the real one."]}, "run_times": {"relaxation_and_ground_state": ["The learned potential PET-MAD, first guess at the structure, which DFT may not use (11 atoms): 11 s on 4 vCPUs (AMD EPYC).", "r²SCAN+rVV10 single point, 5 runs (11 atoms): from 14 s (48 k-points, light settings) to 38 s (6×6×6 k-mesh) on 4 vCPUs (Intel Xeon), summing to 2.3 min.", "r²SCAN+rVV10 relaxation, 2 runs (11 atoms): 11 s (162 k-points, 2 steps) and 13 s (80 k-points, 8 steps) on 16 vCPUs (Intel Xeon).", "r²SCAN+rVV10 single point with band energies (11 atoms, 5×5×5 k-mesh, bands at 76 k-points): 13 s on 16 vCPUs (AMD EPYC).", "r²SCAN+rVV10 single point with band energies (11 atoms, 5×5×5 k-mesh, bands at 18 k-points): 32 s on 4 vCPUs (Intel Xeon).", "r²SCAN+rVV10+SOC single point with band energies (11 atoms, 48 k-points, bands at 7 k-points): 21 s on 16 vCPUs (Intel Xeon).", "Together these used 27 vCPU-minutes."]}}